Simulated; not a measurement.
{"series": "Core levels after adsorption of NF3 on Ru(0001)", "what_changes": "how the surface is ended", "about": "These values are gathered from the members' own records, and the series may have further members that aren't given here. A pair of members is compared in the methods that have both. The methods disagree on it if two put it in opposite orders, each by more than any stated margin, and it's otherwise too close to tell if one is within that margin. Signs are counted likewise. A percentage is null where the mean size is within the margin. Agreement between methods doesn't show that they're right.", "quantities": [{"quantity": "N 1s binding energy from the Fermi level, in eV", "methods_and_checks": ["Plane-wave PAW DFT in VASP 6.6.1, as the difference of total energies with and without a core hole, corrected on a surface for the hole's periodic images. Each functional takes the same structure, which r²SCAN+rVV10 in our DFT code relaxed, mostly from a learned potential's proposal. Each element's binding energies are tied to one measured line, so the functionals' agreement on their size shows little, and it's their changes between members that test them. The runs have a frozen core, and on our test molecules r²SCAN's 2p shifts of Al, Si, P and S were on average 6 to 7% larger than all-electron PySCF's, by up to 0.6 eV, and some metals' were off by as large a share or more. A small shift whose initial- and final-state parts nearly cancel can be off by a larger one. A member with unlike atoms of an element gives the sort that its note names. Unless the quantity names an element, that atom can be of another element from one member to the next, as the one that binds comes first. Outside metals each face has its own zero, its vacuum level, so a change of binding energy between faces includes that of their potentials, and spectra wouldn't show it as it stands. Members can differ in their site and coverage, and their own records have the known errors."], "members": [{"member": "bare Ru(0001)", "note": "1s of N in NF3, bonded to 3 F, and to Ru of the surface; its sort is unchecked against measurements", "r²SCAN": 404.51, "RPBE": 404.2, "PBEsol": 404.38}, {"member": "Ru(0001), with a quarter layer of O in hcp hollows (2×2)", "note": "1s of N in NF3, bonded to 3 F, and to Ru of the surface; its sort is unchecked against measurements", "r²SCAN": 405.2, "RPBE": 404.85, "PBEsol": 405.0}], "agreement": {"margin": 0.1, "all methods": {"on_each_member's_sign": {"agree": 2, "disagree": 0}, "on_each_pair's_order": {"agree": 1, "disagree": 0}}, "RPBE against r²SCAN": {"on_each_member's_sign": {"agree": 2, "disagree": 0}, "on_each_pair's_order": {"agree": 1, "disagree": 0}, "mean_difference": -0.33, "mean_absolute_difference_as_percent_of_the_mean_size": 0.1, "mean_absolute_difference_in_changes_between_members_as_percent_of_their_mean_size": 5.8}, "PBEsol against r²SCAN": {"on_each_member's_sign": {"agree": 2, "disagree": 0}, "on_each_pair's_order": {"agree": 1, "disagree": 0}, "mean_difference": -0.165, "mean_absolute_difference_as_percent_of_the_mean_size": 0.0, "mean_absolute_difference_in_changes_between_members_as_percent_of_their_mean_size": 10.1}}}, {"quantity": "shift from free NF3's N bonded to 3 F, in eV", "methods_and_checks": ["Plane-wave PAW DFT in VASP 6.6.1, as the difference of total energies with and without a core hole, corrected on a surface for the hole's periodic images. Each functional takes the same structure, which r²SCAN+rVV10 in our DFT code relaxed, mostly from a learned potential's proposal. Each element's binding energies are tied to one measured line, so the functionals' agreement on their size shows little, and it's their changes between members that test them. The runs have a frozen core, and on our test molecules r²SCAN's 2p shifts of Al, Si, P and S were on average 6 to 7% larger than all-electron PySCF's, by up to 0.6 eV, and some metals' were off by as large a share or more. A small shift whose initial- and final-state parts nearly cancel can be off by a larger one. A member with unlike atoms of an element gives the sort that its note names. Unless the quantity names an element, that atom can be of another element from one member to the next, as the one that binds comes first. Outside metals each face has its own zero, its vacuum level, so a change of binding energy between faces includes that of their potentials, and spectra wouldn't show it as it stands. Members can differ in their site and coverage, and their own records have the known errors."], "members": [{"member": "bare Ru(0001)", "note": "1s of N in NF3, bonded to 3 F, and to Ru of the surface; counted from free NF3's N bonded to 3 F; its sort is unchecked against measurements", "r²SCAN": -4.65, "RPBE": -4.81, "PBEsol": -4.57}, {"member": "Ru(0001), with a quarter layer of O in hcp hollows (2×2)", "note": "1s of N in NF3, bonded to 3 F, and to Ru of the surface; counted from free NF3's N bonded to 3 F; its sort is unchecked against measurements", "r²SCAN": -3.8, "RPBE": -4.01, "PBEsol": -3.82}], "agreement": {"margin": 0.1, "all methods": {"on_each_member's_sign": {"agree": 2, "disagree": 0}, "on_each_pair's_order": {"agree": 1, "disagree": 0}}, "RPBE against r²SCAN": {"on_each_member's_sign": {"agree": 2, "disagree": 0}, "on_each_pair's_order": {"agree": 1, "disagree": 0}, "mean_difference": -0.185, "mean_absolute_difference_as_percent_of_the_mean_size": 4.4, "mean_absolute_difference_in_changes_between_members_as_percent_of_their_mean_size": 5.9}, "PBEsol against r²SCAN": {"on_each_member's_sign": {"agree": 2, "disagree": 0}, "on_each_pair's_order": {"agree": 1, "disagree": 0}, "mean_difference": 0.03, "mean_absolute_difference_as_percent_of_the_mean_size": 1.2, "mean_absolute_difference_in_changes_between_members_as_percent_of_their_mean_size": 11.8}}}, {"quantity": "F 1s binding energy from the Fermi level, in eV", "methods_and_checks": ["Plane-wave PAW DFT in VASP 6.6.1, as the difference of total energies with and without a core hole, corrected on a surface for the hole's periodic images. Each functional takes the same structure, which r²SCAN+rVV10 in our DFT code relaxed, mostly from a learned potential's proposal. Each element's binding energies are tied to one measured line, so the functionals' agreement on their size shows little, and it's their changes between members that test them. The runs have a frozen core, and on our test molecules r²SCAN's 2p shifts of Al, Si, P and S were on average 6 to 7% larger than all-electron PySCF's, by up to 0.6 eV, and some metals' were off by as large a share or more. A small shift whose initial- and final-state parts nearly cancel can be off by a larger one. A member with unlike atoms of an element gives the sort that its note names. Unless the quantity names an element, that atom can be of another element from one member to the next, as the one that binds comes first. Outside metals each face has its own zero, its vacuum level, so a change of binding energy between faces includes that of their potentials, and spectra wouldn't show it as it stands. Members can differ in their site and coverage, and their own records have the known errors."], "members": [{"member": "bare Ru(0001)", "note": "1s of F in NF3, bonded to N; its sort is unchecked against measurements", "r²SCAN": 685.5, "RPBE": 685.4, "PBEsol": 685.46}, {"member": "Ru(0001), with a quarter layer of O in hcp hollows (2×2)", "note": "1s of F in NF3, bonded to N; its sort is unchecked against measurements", "r²SCAN": 686.21, "RPBE": 686.08, "PBEsol": 686.14}], "agreement": {"margin": 0.1, "all methods": {"on_each_member's_sign": {"agree": 2, "disagree": 0}, "on_each_pair's_order": {"agree": 1, "disagree": 0}}, "RPBE against r²SCAN": {"on_each_member's_sign": {"agree": 2, "disagree": 0}, "on_each_pair's_order": {"agree": 1, "disagree": 0}, "mean_difference": -0.115, "mean_absolute_difference_as_percent_of_the_mean_size": 0.0, "mean_absolute_difference_in_changes_between_members_as_percent_of_their_mean_size": 4.2}, "PBEsol against r²SCAN": {"on_each_member's_sign": {"agree": 2, "disagree": 0}, "on_each_pair's_order": {"agree": 1, "disagree": 0}, "mean_difference": -0.055, "mean_absolute_difference_as_percent_of_the_mean_size": 0.0, "mean_absolute_difference_in_changes_between_members_as_percent_of_their_mean_size": 4.2}}}, {"quantity": "shift from free NF3's F bonded to N, in eV", "methods_and_checks": ["Plane-wave PAW DFT in VASP 6.6.1, as the difference of total energies with and without a core hole, corrected on a surface for the hole's periodic images. Each functional takes the same structure, which r²SCAN+rVV10 in our DFT code relaxed, mostly from a learned potential's proposal. Each element's binding energies are tied to one measured line, so the functionals' agreement on their size shows little, and it's their changes between members that test them. The runs have a frozen core, and on our test molecules r²SCAN's 2p shifts of Al, Si, P and S were on average 6 to 7% larger than all-electron PySCF's, by up to 0.6 eV, and some metals' were off by as large a share or more. A small shift whose initial- and final-state parts nearly cancel can be off by a larger one. A member with unlike atoms of an element gives the sort that its note names. Unless the quantity names an element, that atom can be of another element from one member to the next, as the one that binds comes first. Outside metals each face has its own zero, its vacuum level, so a change of binding energy between faces includes that of their potentials, and spectra wouldn't show it as it stands. Members can differ in their site and coverage, and their own records have the known errors."], "members": [{"member": "bare Ru(0001)", "note": "1s of F in NF3, bonded to N; counted from free NF3's F bonded to N; its sort is unchecked against measurements", "r²SCAN": -4.25, "RPBE": -4.33, "PBEsol": -4.14}, {"member": "Ru(0001), with a quarter layer of O in hcp hollows (2×2)", "note": "1s of F in NF3, bonded to N; counted from free NF3's F bonded to N; its sort is unchecked against measurements", "r²SCAN": -3.37, "RPBE": -3.49, "PBEsol": -3.33}], "agreement": {"margin": 0.1, "all methods": {"on_each_member's_sign": {"agree": 2, "disagree": 0}, "on_each_pair's_order": {"agree": 1, "disagree": 0}}, "RPBE against r²SCAN": {"on_each_member's_sign": {"agree": 2, "disagree": 0}, "on_each_pair's_order": {"agree": 1, "disagree": 0}, "mean_difference": -0.1, "mean_absolute_difference_as_percent_of_the_mean_size": 2.6, "mean_absolute_difference_in_changes_between_members_as_percent_of_their_mean_size": 4.5}, "PBEsol against r²SCAN": {"on_each_member's_sign": {"agree": 2, "disagree": 0}, "on_each_pair's_order": {"agree": 1, "disagree": 0}, "mean_difference": 0.075, "mean_absolute_difference_as_percent_of_the_mean_size": 2.0, "mean_absolute_difference_in_changes_between_members_as_percent_of_their_mean_size": 8.0}}}, {"quantity": "shift from the substrate's own line, of a surface atom that the species has changed, in eV", "methods_and_checks": ["Plane-wave PAW DFT in VASP 6.6.1, as the difference of total energies with and without a core hole, corrected on a surface for the hole's periodic images. Each functional takes the same structure, which r²SCAN+rVV10 in our DFT code relaxed, mostly from a learned potential's proposal. Each element's binding energies are tied to one measured line, so the functionals' agreement on their size shows little, and it's their changes between members that test them. The runs have a frozen core, and on our test molecules r²SCAN's 2p shifts of Al, Si, P and S were on average 6 to 7% larger than all-electron PySCF's, by up to 0.6 eV, and some metals' were off by as large a share or more. A small shift whose initial- and final-state parts nearly cancel can be off by a larger one. A member with unlike atoms of an element gives the sort that its note names. Unless the quantity names an element, that atom can be of another element from one member to the next, as the one that binds comes first. Outside metals each face has its own zero, its vacuum level, so a change of binding energy between faces includes that of their potentials, and spectra wouldn't show it as it stands. Members can differ in their site and coverage, and their own records have the known errors."], "members": [{"member": "bare Ru(0001)", "note": "3d5/2 of surface Ru bonded to 9 Ru, and to N of the species; its sort is unchecked against measurements", "r²SCAN": -0.18, "RPBE": -0.18, "PBEsol": -0.16}, {"member": "Ru(0001), with a quarter layer of O in hcp hollows (2×2)", "note": "3d5/2 of surface Ru bonded to 9 Ru, and to N of the species; its sort is unchecked against measurements", "r²SCAN": -0.37, "RPBE": -0.35, "PBEsol": -0.31}], "agreement": {"margin": 0.1, "all methods": {"on_each_member's_sign": {"agree": 2, "disagree": 0}, "on_each_pair's_order": {"agree": 1, "disagree": 0}}, "RPBE against r²SCAN": {"on_each_member's_sign": {"agree": 2, "disagree": 0}, "on_each_pair's_order": {"agree": 1, "disagree": 0}, "mean_difference": 0.01, "mean_absolute_difference_as_percent_of_the_mean_size": 3.6, "mean_absolute_difference_in_changes_between_members_as_percent_of_their_mean_size": 10.5}, "PBEsol against r²SCAN": {"on_each_member's_sign": {"agree": 2, "disagree": 0}, "on_each_pair's_order": {"agree": 1, "disagree": 0}, "mean_difference": 0.04, "mean_absolute_difference_as_percent_of_the_mean_size": 14.5, "mean_absolute_difference_in_changes_between_members_as_percent_of_their_mean_size": 21.1}}}]}